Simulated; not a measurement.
{"formula": "Rb4(O2)3", "space_group": "Fdd2", "property": "Bader charges", "method": {"name": "r²SCAN, with Bader's analysis of the density", "program": "our DFT code", "known_error": "In our tests on over 100 crystals, our DFT code's and VASP's mean charges of an element differed by 0.01 e in the median, and by about 0.3 e at most, in perchlorates, where our DFT code's match a calculation with all the electrons."}, "notes": ["A Bader charge is not an oxidation state: in a salt it's usually smaller, and in an alloy it also counts how the atoms share the space.", "Our own script averages the atoms' charges, and gives any maximum of the density on a bond between two like atoms of a non-metal or metalloid to those atoms.", "Electrons between the atoms, as in an electride, count as an atom's unless the density has a maximum there.", "The remaining notes are on the crystal's structure and ground state.", "r²SCAN can give a metal moments that are too large, or that the real one lacks, and can choose the wrong order."], "caution": "The crystal's structure or ground state is in some doubt; see the notes after the results.", "structure": {"cell": {"a": 11.68, "b": 14.328, "c": 9.551}, "sites": [["Rb", "16b", 0.046, 0.1298, 0], ["Rb", "16b", 0.104, 0.3998, 0.8867], ["O", "8a", 0, 0, 0.6168], ["O", "8a", 0, 0, 0.7626], ["O", "16b", 0.0285, 0.2434, 0.2609], ["O", "16b", 0.0927, 0.2167, 0.3749]], "relaxed_in": "r²SCAN", "starting_structure": "a calculated one from the Materials Project"}, "values": {"mean_charges_e": {"Rb": 0.86, "O": -0.57}, "mean_basin_volumes_Å3": {"Rb": 25.8, "O": 16.1}}, "ground_state": {"method": "r²SCAN", "program": "our DFT code", "energy_above_hull_meV_per_atom": 0, "magnetic_order": "ferromagnetic", "kind_of_order_is_decided_in_this_method": false}, "notes_on_the_results": {"notes": ["The remaining notes are on the crystal's structure and ground state.", "The crystal's relaxation began in space group I-42d with 20 atoms in the primitive cell, and didn't keep that symmetry.", "The magnetic order is undecided, since an order that lay near or below parallel spins in rougher runs has no final run on this structure.", "The crystal's O₂ or O₃ groups have unpaired electrons, which r²SCAN spreads into a band. The superoxides of K, Rb and Cs are really insulators (Kováčik et al., 2012, arXiv:1206.1423), and this crystal may well be one too."]}, "run_times": {"this_property": ["Our DFT code, r²SCAN single point with Bader charges (40 atoms, 108 k-points, spin-polarised): 5.6 min on 16 vCPUs (AMD EPYC)."]}}